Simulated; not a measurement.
{"formula": "CsFeBr4", "space_group": "Pnma", "property": "effective masses", "method": {"name": "r²SCAN+U+rVV10 without spin–orbit coupling or phonons, as the bare bands' conductivity masses, averaged over each edge's carriers at 300 K", "program": "The DFT code and BoltzTraP2 26.3.1"}, "notes": ["A carrier's mass is the harmonic mean over directions.", "The distance to the next band is the least at one k-point, among the states within 0.1 eV of the edge.", "The moments are held in their order, which a real crystal may have lost at 300 K. Another order, even of nearly the same energy, can halve or double a heavy mass.", "Values are capped at 50 mₑ. A heavier mass is only rough, and the interpolation's noise can make it far too light.", "These masses can depend strongly on the U, and with the same U two codes differed by a quarter in one of our tests. Real carriers in such a crystal may hop as small polarons, which are left out.", "Coordinates of k are in the reciprocal axes of the conventional cell.", "The remaining notes are on the crystal's structure and ground state.", "A real form can lie above another if it is made at high pressure or temperature. DFT can also misrank two forms, as r²SCAN puts rutile above anatase, and hcp Co above bcc.", "In our tests on five chlorides and bromides, the gap in r²SCAN with a U was up to 1.5 eV too narrow.", "r²SCAN+U+rVV10 can choose the wrong magnetic order, or give one to a crystal that really has none."], "caution": "Some of these results are doubtful; see the notes after them.", "values": {"electron_mass_mₑ": 6.4, "electron_masses_by_direction_mₑ": {"along b": 2.1, "along c": "over 50", "along a": "over 50"}, "electron_density_of_states_mass_mₑ": 9.6, "effective_density_of_conduction_states_at_300_K_per_cm3": 7.5e+20, "conduction_bottom_at": "zone-boundary point k = (0, 0.5, 0)", "distance_to_the_next_conduction_band_of_its_spin_eV": 0.0, "hole_mass_mₑ": 1.7, "hole_masses_by_direction_mₑ": {"along b": 0.62, "along a": 7.1, "along c": "over 50"}, "hole_density_of_states_mass_mₑ": 3.5, "effective_density_of_valence_states_at_300_K_per_cm3": 1.6e+20, "valence_top_at": "Γ", "distance_to_the_next_valence_band_of_its_spin_eV": 0.0}, "structure": {"cell": {"a": 12.092, "b": 7.429, "c": 9.785}, "sites": [["Cs", "4c", 0.1803, 0.25, 0.1784], ["Fe", "4c", 0.0726, 0.25, 0.6918], ["Br", "4c", 0.2345, 0.25, 0.5592], ["Br", "4c", 0.4089, 0.25, 0.9361], ["Br", "8d", 0.0815, -0.002, 0.8369]], "relaxed_in": "r²SCAN+U+rVV10 (U = 2.5 eV on Fe)", "starting_structure": "a measured one from the Crystallography Open Database"}, "ground_state": {"method": "r²SCAN+U+rVV10", "program": "dft", "energy_above_hull_meV_per_atom": 11, "magnetic_order": "antiferromagnetic"}, "notes_on_the_results": {"notes": ["Electrons, whose edge lies at the zone-boundary point k = (0, 0.5, 0): 2.15 mₑ along b, 150 along c and 770 along a, with a harmonic mean of 6.36. Their density-of-states mass, with all bands and valleys, is 9.60 mₑ. At the edge's own wavevector, the next band of its spin lies 0.01 eV higher. Among the states within 0.1 eV of the edge, that vertical distance falls to zero.", "Holes, whose edge lies at Γ: 0.62 mₑ along b, 7.13 along a and 50 along c, with a harmonic mean of 1.69. Their density-of-states mass, with all bands and valleys, is 3.48 mₑ. At the edge's own wavevector, the next band of its spin lies 0.11 eV lower. Among the states within 0.1 eV of the edge, that vertical distance falls to zero.", "HSE06 puts the conduction bottom at Γ, so the electrons' masses may differ from these.", "The remaining notes are on the crystal's structure and ground state.", "Another structure of this formula, one built by analogy with a form of CsFeI₄, in space group P2_1/c, lies 10 meV per atom below the crystal."], "on_the_method": {"known_error": "We have no test on magnets or on bands as narrow as its electrons', whose masses depend strongly on the functional and the U, and whose real carriers often hop as small polarons."}}, "run_times": {"this_property": ["r²SCAN+U+rVV10 single point with band energies, 5 runs (24 atoms, 54 k-points, spin-polarised): from 60 s (bands at 20 k-points) to 20 min (bands at 320 k-points) on 16 vCPUs (AMD EPYC), summing to 36 min.", "BoltzTraP2, band interpolation and Boltzmann transport (24 atoms, 42 bands, 339 irreducible k-points): 7 s on 4 vCPUs (Intel Xeon).", "Together these used 9.6 vCPU-hours."]}}